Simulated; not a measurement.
{"formula": "Cs4TlCa3F12", "space_group": "Im-3m", "property": "Bader charges", "method": {"name": "r²SCAN, with Bader's analysis of the density", "program": "our DFT code", "known_error": "In our tests on over 100 crystals, our DFT code's and VASP's mean charges of an element differed by 0.01 e in the median, and by about 0.3 e at most, in perchlorates, where our DFT code's match a calculation with all the electrons."}, "notes": ["Sites are numbered by element in the order of the structure's list, and are given only where an element's atoms differ by 0.05 e or more.", "A Bader charge is not an oxidation state: in a salt it's usually smaller, and in an alloy it also counts how the atoms share the space.", "Our own script averages the atoms' charges, and gives any maximum of the density on a bond between two like atoms of a non-metal or metalloid to those atoms.", "The values leave out spin–orbit coupling.", "The remaining notes are on the crystal's structure and ground state.", "r²SCAN can choose the wrong magnetic order, or give one to a crystal that really has none."], "caution": "The crystal's structure or ground state is in some doubt; see the notes after the results.", "values": {"mean_charges_e": {"Cs": 0.91, "Tl": 1.39, "Ca": 1.67, "F": -0.84}, "charges_of_unlike_sites_e": {"F1": -0.86, "F2": -0.81}, "mean_basin_volumes_Å3": {"Cs": 33.5, "Tl": 19.2, "Ca": 11.6, "F": 16.2}}, "structure": {"cell": {"a": 9.145}, "sites": [["Cs", "8c", 0.25, 0.25, 0.25], ["Tl", "2a", 0, 0, 0], ["Ca", "6b", 0, 0.5, 0.5], ["F", "12d", 0.25, 0, 0.5], ["F", "12e", 0.2582, 0, 0]], "relaxed_in": "r²SCAN", "starting_structure": "a calculated one from the Alexandria database"}, "ground_state": {"method": "r²SCAN", "program": "our DFT code", "energy_above_hull_meV_per_atom": 45, "magnetic_order": "antiferromagnetic"}, "notes_on_the_results": {"notes": ["The remaining notes are on the crystal's structure and ground state.", "A non-collinear magnetic order, of which none was calculated, is likely to be lower.", "Where a spin is spread over several atoms, as here, the gap in r²SCAN was typically about half of HSE06's in our tests.", "By the formula's charges, its Tl has a partly filled s shell, so in the real crystal those ions may split into two valences, and have no moments. In our tests the lowest forms of BaBiO₃, SrBiO₃ and BiO₂ had two Bi sites and no moments."]}, "run_times": {"this_property": ["Our DFT code, r²SCAN single point with Bader charges (40 atoms, 64 k-points, spin-polarised): 84 s on 16 vCPUs (Intel Xeon)."]}}